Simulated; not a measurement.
{"formula": "ZnGa2Te2Se2", "space_group": "P1", "property": "second-order optical susceptibility", "method": {"name": "r²SCAN perturbation theory to third order, for the electrons at low frequency with the ions held, on the structure from r²SCAN+rVV10", "program": "The DFT code, with our own scripts for the figures over directions", "known_error": "In our tests on 17 crystals with gaps over 1.5 eV in r²SCAN, a main entry was typically 15% from the one measured with infrared light and at worst 3 times it, in NaNO₂, and small entries were far rougher."}, "notes": ["The response has local fields but no excitons, and keeps r²SCAN's own gap, which is about 1.7 eV on its k-mesh, though a mesh can miss the band edges.", "d is half of χ⁽²⁾, in Voigt's notation with x along a, y along b and z normal to both. Symmetry, and Kleinman's at low frequency, gives the entries that aren't listed, and all change sign in the inverted crystal.", "A powder's d is Kurtz and Perry's root mean square over orientations, which ignores phase matching. The largest d is a size, without its sign.", "The values leave out spin–orbit coupling.", "The remaining notes are on the crystal's structure and ground state.", "The gap in r²SCAN+rVV10 is typically 20 to 30% too narrow, by our tests.", "With spin–orbit coupling a gap in r²SCAN+rVV10 is usually too narrow, so it needn't be nearer the real one than the gap without."], "values": {"powder_d_pm_per_V": 56.8, "largest_d_with_pump_and_harmonic_polarised_alike_pm_per_V": 98.3, "light_polarised_for_that_d": "at θ = 53° from z and φ = −53° from x", "d_pm_per_V": {"d14": -64.4, "d23": -15.8, "d32": 11.6, "d22": -11.2, "d12": 10.6, "d31": -6.09, "d33": 5.95, "d11": -5.41, "d16": 3.19, "d13": 3.17}, "refractive_indices_for_light_polarised": {"at θ = 90° from z and φ = −177° from x": 2.792, "at θ = 56° from z and φ = 93° from x": 2.799, "at θ = 34° from z and φ = −87° from x": 2.912}, "miller_ratio_pm_per_V": 0.163}, "structure": {"cell": {"a": 5.717, "b": 5.787, "c": 6.928, "alpha": 113.6, "beta": 113.98, "gamma": 90.07}, "sites": [["Zn", "1a", 0, 0, 0], ["Ga", "1a", 0.2722, 0.7675, 0.4973], ["Ga", "1a", 0.4993, 0.535, 0.9952], ["Te", "1a", 0.0995, 0.1506, 0.7246], ["Te", "1a", 0.868, 0.3905, 0.2714], ["Se", "1a", 0.3942, 0.9025, 0.2544], ["Se", "1a", 0.6319, 0.6291, 0.7386]], "relaxed_in": "r²SCAN+rVV10", "starting_structure": "a calculated one from the Open Quantum Materials Database"}, "ground_state": {"method": "r²SCAN+rVV10", "program": "dft", "energy_above_hull_meV_per_atom": 15, "magnetic_order": "none"}, "notes_on_the_results": {"notes": ["Miller's ratio is the powder's d over the cube of the mean linear susceptibility. The run bounds its own numerical error at 0.04 pm/V in an entry of d."]}, "run_times": {"this_property": ["r²SCAN DFPT Raman tensors and χ⁽²⁾ with their ground state (7 atoms, 4×4×4 k-mesh, 448-point k-mesh for the density and further k-points of its own for the field's response): 8.8 min on 16 vCPUs (AMD EPYC)."]}}